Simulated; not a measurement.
{"formula": "Fe14CoNi", "space_group": "Cmmm", "property": "magnetocrystalline anisotropy and orbital moments", "method": {"name": "r²SCAN with spin–orbit coupling, in the projected form, by second variation, summed by tetrahedra, without the spins' canting", "program": "dft", "known_error": "On 20 ferromagnetic metals in our tests, given their measured structures and orders, it had the measured easy direction for 16 and the anisotropy constant within a factor of two for 10, but another order can reverse its sign. r²SCAN has no unique form for spins that can tilt. On 60 random magnets with small cells, in the DFT code but with smearing, older PAW data and coarser k-meshes, the spin–orbit part in its multicollinear form, which we trust less, differed from the projected form's by a median of 21%, and had the other sign for 6."}, "notes": ["The anisotropy is for 0 K, and includes the dipolar energy. We haven't tested the orbital moments against measurements.", "An element's sites are numbered as they come in the structure.", "The remaining notes are on the crystal's structure and ground state.", "r²SCAN puts the magnetic metals Cr, Fe and Co too low in energy beside many of their compounds, so one that has been made can seem unstable, most of all where that element is among its competing phases.", "r²SCAN can give a metal moments that are too large, or that the real one lacks, and can choose the wrong order."], "caution": "Some of these results are doubtful; see the notes after them.", "structure": {"cell": {"a": 5.691, "b": 8.082, "c": 8.07}, "sites": [["Fe", "2a", 0, 0, 0], ["Fe", "2b", 0.5, 0, 0], ["Fe", "4e", 0.25, 0.25, 0], ["Fe", "4f", 0.25, 0.25, 0.5], ["Fe", "8n", 0, 0.2489, 0.2498], ["Fe", "8o", 0.2528, 0, 0.2517], ["Co", "2c", 0.5, 0, 0.5], ["Ni", "2d", 0, 0, 0.5]], "relaxed_in": "r²SCAN", "starting_structure": "a calculated one from the Alexandria database"}, "values": {"anisotropy_constant_MJ_per_m3": 0.046, "anisotropy_energy_meV_per_magnetic_atom": 0.0034, "easy_axis": "c", "hard_axis": "b", "direction_is_clear_of_the_k_point_error": false, "spin_magnetisation_T": 2.5, "orbital_moments_μB": {"spins along c": {"Fe1": 0.048, "Fe2": 0.047, "Fe3": 0.048, "Fe4": 0.05, "Fe5": 0.048, "Fe6": 0.049, "Co": 0.065, "Ni": 0.065}, "spins along a": {"Fe1": 0.049, "Fe2": 0.048, "Fe3": 0.047, "Fe4": 0.05, "Fe5": 0.047, "Fe6": 0.048, "Co": 0.068, "Ni": 0.064}}}, "ground_state": {"method": "r²SCAN", "program": "dft", "energy_above_hull_meV_per_atom": 5, "magnetic_order": "ferromagnetic"}, "notes_on_the_results": {"notes": ["Spin–orbit coupling is added to the collinear state by second variation. In r²SCAN the spin moments within atomic spheres are Fe1 2.77, Fe2 2.74, Fe3 2.74, Fe4 2.94, Fe5 2.69, Fe6 2.85, Co 1.92, Ni 1.07 μB. The magnetic atoms are taken to be those of Fe1, Fe2, Fe3, Fe4, Fe5, Fe6, Co and Ni.", "The easiest direction comes out as c. Spins along a cost 0.0034 meV per magnetic atom more, and along b, the hardest, 0.0074. The barrier between the first two is K = 0.046 MJ/m³, to within about 0.031 from the k-points and how they are summed. K is too near its error, so which direction is easier isn't settled.", "In meV per magnetic atom, the energy along a less that along c is made of +0.0045 from spin–orbit coupling in second variation with smearing, −0.0003 from removing the smearing and −0.0009 from the dipolar fields between the atoms (without a sample's shape). Half the change in each element's spin–orbit energy is Fe +0.0133, Co −0.0063, Ni −0.0025. That splits what two elements cause together equally between them, and would add up to the first part if second order were exact.", "Orbital moments are means over a site's atoms, projected on orthogonalised (Löwdin) atomic orbitals, in second variation, and positive where parallel to the atom's spin.", "The anisotropy field 2|K|/M would be 0.047 T and the hardness 0.10, but no field, magnetic hardness or energy product is given as a value, since K's sign isn't settled.", "The elements' parts nearly cancel, so second variation may be far off a self-consistent result.", "The dipolar part is summed over the spin density of the run without spin–orbit coupling. It leaves out each atom's field on itself, taking an atom to be all the points that lie nearest to it. With touching spheres as the atoms, it would be −0.0008 meV per magnetic atom, in place of −0.0009.", "In its projected form, r²SCAN sees the spin density only along the direction that is being tested, so a tilt of the spins away from that direction has no exchange field. Symmetry lets the spins cant when they lie along some of these directions. The projected form leaves out the energy of that canting, which can exceed the whole anisotropy, and reverse its sign.", "The finest k-mesh has 2,048 points. The directions' energies are summed on it by tetrahedra, which have no smearing but converge more slowly with the k-mesh. The density, the spin and orbital moments and the elements' shares have a Gaussian smearing of 0.1 eV. The PAW data and the cutoff, of 561 eV, are the defaults of the DFT code."]}, "run_times": {"this_property": ["r²SCAN single point (16 atoms, 256 k-points, spin-polarised): 47 s on 8 vCPUs (Intel Xeon).", "NumPy and SciPy, dipolar sum over the spin density: 8 s on 8 vCPUs (Intel Xeon).", "r²SCAN single point with force-theorem magnetic anisotropy, continued from the converged state (16 atoms, 256 k-points, 2,048-point k-mesh for the non-self-consistent bands, spin-polarised): 11 min on 8 vCPUs (Intel Xeon).", "Together these used 95 vCPU-minutes."]}}